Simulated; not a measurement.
{"formula": "Cu(C4H4N2)(SCN)", "space_group": "P2_1", "property": "refractive index and optical absorption", "method": {"name": "r²SCAN+rVV10 by independent particles, moved to HSE06's gap, without excitons, local fields, phonons or spin–orbit coupling", "program": "dft", "known_error": "In our tests on 54 crystals with direct gaps over 1.2 eV, it missed the refractive index measured below the gap by 3% on average, while Abbe numbers were about a quarter too high, and absorption near the edge was often only half the measured."}, "notes": ["Local fields would lower the index and the absorption most for light polarised perpendicular to its layers. In our tests on four layered semiconductors, that index less the one within the layers was 0.2 to 0.6 too high, so a large birefringence may be half the real one, and a small one many times too small or of the wrong sign.", "The onsets share the error of HSE06's gap. In our tests on 80 compounds of Cu or Ag, HSE06 missed the measured gap by 0.35 eV on average, and was usually too narrow.", "Coordinates of k are in the reciprocal axes of the conventional cell.", "The remaining notes are on the crystal's structure and ground state.", "r²SCAN+rVV10 puts Cu's and Ag's filled d levels too high, so such a compound's gap is typically 0.6 to 1.1 eV too narrow, and can close."], "structure": {"cell": {"a": 3.695, "b": 10.457, "c": 8.198, "beta": 98.17}, "sites": [["Cu", "2a", 0.2016, 0, 0.0967], ["C", "2a", 0.1078, 0.8489, 0.5483], ["C", "2a", 0.194, 0.7192, 0.5462], ["C", "2a", 0.2881, 0.2895, 0.0848], ["C", "2a", 0.3052, 0.6728, 0.404], ["C", "2a", 0.3201, 0.7581, 0.2753], ["N", "2a", 0.1264, 0.928, 0.4229], ["N", "2a", 0.2335, 0.8818, 0.2854], ["N", "2a", 0.2443, 0.1789, 0.097], ["H", "2a", 0.019, 0.893, 0.6557], ["H", "2a", 0.1707, 0.6583, 0.6508], ["H", "2a", 0.3812, 0.5738, 0.3914], ["H", "2a", 0.403, 0.7285, 0.1595], ["S", "2a", 0.3452, 0.4447, 0.0697]], "relaxed_in": "r²SCAN+rVV10", "starting_structure": "a measured one from the Crystallography Open Database"}, "values": {"refractive_index_at_long_wavelengths": 1.99, "electronic_permittivity": 3.96, "refractive_index_at_589_nm": 2.09, "refractive_index_at_589_nm_by_polarisation": {"nearly perpendicular to the bc plane": 1.78, "at 7° from c": 2.07, "along b": 2.39}, "birefringence_at_long_wavelengths": 0.533, "birefringence_at_589_nm": 0.61, "abbe_number": null, "onset_of_direct_absorption_at_1_per_μm_eV": 2.54, "onset_above_band_gap_eV": 0.04, "onset_of_direct_absorption_at_10_per_μm_eV": 3.61, "direct_absorption_at_589_nm_per_μm": 0, "efficiency_of_an_ideal_solar_cell_0.5_μm_thick_by_direct_absorption_percent": 10.9}, "ground_state": {"method": "r²SCAN+rVV10", "program": "dft", "energy_above_hull_meV_per_atom": 309, "magnetic_order": "none"}, "notes_on_the_results": {"notes": ["Every transition is moved up by 1.03 eV, which makes the least direct gap 2.50 eV, as in HSE06. That is also its band gap.", "The transition across r²SCAN+rVV10's least direct gap, at the zone-boundary point k = (0, 0, 0.5), is weak: its Kane energy 2|p|²/m is 0.06 eV, as a mean over polarisations. The first transition at that point whose mean Kane energy is 1 eV or more lies 2.07 eV higher.", "Some polarisation reaches 1 per μm at 2.50 eV, and at 3.06 eV all of them do, a spread of 0.56 eV. The first polarisation lies at 32° from c and the last at 3° from a, 69° apart.", "Up to 10 eV, the mean ε₂, smoothed, has peaks of 1.3 at 3.7 eV, 4.4 at 4.6 eV, 5.4 at 6.3 eV and 5.1 at 7.0 eV.", "The mean index rises by 0.1329 from 656 to 486 nm, for an Abbe number of 8.2, which doesn't count, since the crystal absorbs at or near those wavelengths.", "Sunlight (AM1.5G) offers 6.2 mA/cm² above the band gap of 2.50 eV, of which a film 500 nm thick on a mirror, with no reflection at its front, absorbs 5.4. With only the radiative loss of a perfect absorber with that gap, a film's efficiency would be 10.9%.", "The remaining notes are on the crystal's structure and ground state.", "Its volume ends 7% smaller than in the measured structure from which it began. The calculation leaves out thermal and zero-point expansion."]}, "run_times": {"this_property": ["HSE06 single point with band energies (28 atoms, 56 k-points, bands at 4 k-points): 58 s on 16 vCPUs (AMD EPYC).", "r²SCAN+rVV10 single point with independent-particle optics, 2 runs (28 atoms, 60 k-points): 19 s (1 k-point for the optics, 35 empty bands) and 3.7 min (73 empty bands) on 16 vCPUs (AMD EPYC).", "Together these used 80 vCPU-minutes."]}}